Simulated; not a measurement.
{"formula": "Nd2O2(O2)", "space_group": "C2/m", "property": "infrared spectrum", "method": {"name": "r²SCAN, from the harmonic vibrations at Γ and the Born charges", "program": "our DFT code", "known_error": "In our tests of r²SCAN on 200 measured infrared and Raman lines of 41 crystals, half of the frequencies were within 1.6% and nine in ten within 7%, soft ones worst, but no intensity was compared with a measurement; none of those tests used our PAW files with 4f in the core."}, "notes": ["By symmetry, the optical modes are 6Ag + 3Bg, seen in Raman spectra alone; and 2Au + 4Bu, seen in infrared spectra alone.", "Only a few kinds of bond are examined in naming a mode's motion, so it may also stretch others.", "The lines are at their harmonic, transverse frequencies. Stability away from Γ wasn't calculated. Intensities are areas, averaged over directions and for a mole of the formula as it's written. A relative one has the largest as 100, and is null where symmetry forbids the line. Brackets give the direction of the field that is absorbed. Only the main shares of the kinetic energy are given.", "The remaining notes are on the crystal's structure and ground state.", "Nd is calculated as trivalent, with its 4f electrons held in the core, so their moment and levels are left out. Its PAW file is pslibrary's, regenerated with an added f projector that was set by agreement with VASP.", "The gap in r²SCAN is usually too narrow, but the 4f levels that are left out, above all Pr's and Tb's, can really lie inside a wide gap, and make the real one narrower still."], "values": {"infrared_active_lines": 6, "strongest_line_cm-1": 265, "its_intensity_km_per_mol": 1058, "total_intensity_km_per_mol": 3734, "highest_polar_longitudinal_frequency_cm-1": 559, "lines": [{"frequency_cm-1": 104, "symmetry": "Bg", "relative_intensity": null, "raman_active": true, "kinetic_energy": "Nd 94%"}, {"frequency_cm-1": 104, "symmetry": "Ag", "relative_intensity": null, "raman_active": true, "kinetic_energy": "Nd 97%"}, {"frequency_cm-1": 205, "symmetry": "Ag", "relative_intensity": null, "raman_active": true, "kinetic_energy": "Nd 97%"}, {"frequency_cm-1": 213, "symmetry": "Bu (⊥ b)", "relative_intensity": 48, "raman_active": false, "kinetic_energy": "O 87%", "motion": "shifts O₂ groups"}, {"frequency_cm-1": 233, "symmetry": "Au (∥ b)", "relative_intensity": 54, "raman_active": false, "kinetic_energy": "O 87%", "motion": "shifts O₂ groups"}, {"frequency_cm-1": 265, "symmetry": "Bu (⊥ b)", "relative_intensity": 100, "raman_active": false, "kinetic_energy": "O 83%, Nd 17%", "motion": "shifts O₂ groups"}, {"frequency_cm-1": 314, "symmetry": "Bg", "relative_intensity": null, "raman_active": true, "kinetic_energy": "O 96%", "motion": "turns O₂ groups"}, {"frequency_cm-1": 315, "symmetry": "Ag", "relative_intensity": null, "raman_active": true, "kinetic_energy": "O 99%", "motion": "turns O₂ groups"}, {"frequency_cm-1": 393, "symmetry": "Bu (⊥ b)", "relative_intensity": 67, "raman_active": false, "kinetic_energy": "O 95%", "motion": "stretches Nd–O"}, {"frequency_cm-1": 393, "symmetry": "Au (∥ b)", "relative_intensity": 70, "raman_active": false, "kinetic_energy": "O 95%", "motion": "stretches Nd–O"}, {"frequency_cm-1": 418, "symmetry": "Ag", "relative_intensity": null, "raman_active": true, "kinetic_energy": "O 98%"}, {"frequency_cm-1": 435, "symmetry": "Ag", "relative_intensity": null, "raman_active": true, "kinetic_energy": "O 98%"}, {"frequency_cm-1": 436, "symmetry": "Bg", "relative_intensity": null, "raman_active": true, "kinetic_energy": "O 98%", "motion": "stretches Nd–O"}, {"frequency_cm-1": 438, "symmetry": "Bu (⊥ b)", "relative_intensity": 14, "raman_active": false, "kinetic_energy": "O 99%"}, {"frequency_cm-1": 864, "symmetry": "Ag", "relative_intensity": null, "raman_active": true, "kinetic_energy": "O 100%", "motion": "stretches O–O"}]}, "structure": {"cell": {"a": 6.719, "b": 4.035, "c": 6.518, "beta": 97.93}, "sites": [["Nd", "4i", 0.1984, 0, 0.2311], ["O", "4i", 0.1525, 0, 0.8583], ["O", "4i", 0.4226, 0, 0.5714]], "relaxed_in": "r²SCAN", "starting_structure": "a calculated one from the Materials Project"}, "ground_state": {"method": "r²SCAN", "program": "our DFT code", "energy_above_hull_meV_per_atom": 0, "magnetic_order_without_4f_moments": "none"}, "notes_on_the_results": {"notes": ["The Born charges, as means over directions and each element's atoms, are 3.94 for Nd and −1.97 for O. A line's dipole needn't follow from the mean Born charges, since their principal values run from −2.67 to −1.17 for O."]}, "run_times": {"this_property": ["Our DFT code, r²SCAN DFPT Γ-point phonons, permittivity and Born charges with their ground state (6 atoms, 108 k-points): 1.7 min on 16 vCPUs (Intel Xeon)."]}}